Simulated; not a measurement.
{"formula": "Ba2Zn2Si", "space_group": "C2/m", "property": "orbital make-up of the electronic states", "method": {"name": "r²SCAN, with Löwdin's projections of the states", "program": "our DFT code", "known_error": "In our tests on 61 crystals, our DFT code and VASP agreed within 0.05 eV on a centre and 1 point on a share nine times in ten, but another choice of orbitals often changes a share by 10 to 60% of itself, and typically moves a centre by 0.1 eV, or by 0.3 for an early metal's d and 0.7 for a metal's p."}, "notes": ["Our DFT code projects the states on free atoms' orbitals, made orthogonal by Löwdin's method, and our own script averages over energy, so counts and shares are approximate.", "A shell's centre is the mean energy of the middle 80% of its filled states, over all its element's atoms, and its marks are the means around their 10% and 90% points. Its count includes its share of the bonds, so a formally empty shell has one too.", "In our tests against measurement (in arXiv:1505.05245 and arXiv:2007.11150), r²SCAN put the d states of Zn and Cd 1.6 to 3.2 eV too high.", "Energies are from the Fermi level, and states are counted down to −17 eV. A shell may have gaps between its marks, so its centre is a mean and needn't be a level. Weight in a distant band can pull a mark far out, and the centre too.", "Densities of states are of both spins, and are converged to about 5%, except beside narrow peaks and in dips. Those at the Fermi level are averaged over about 0.1 eV, so beside a steep edge they take in its tail.", "The rest of the states lies in shells that aren't named, such as most elements' outer s, or in no orbital, as between the atoms. Most metals' empty p shells aren't projected on, so their neighbours' counts and shares take in part of that weight.", "The empty d shell of Ba is projected on for the shares, and not for the counts.", "The d shell of Ba is wide enough to take in part of the neighbours' states, so its weight at the Fermi level can be too high.", "These states are calculated without spin–orbit coupling, which would split Ba 5p."], "caution": "The crystal's structure or ground state is in some doubt; see the notes after the results.", "structure": {"cell": {"a": 12.474, "b": 4.35, "c": 12.108, "beta": 111.84}, "sites": [["Ba", "4i", 0.0965, 0, 0.3975], ["Ba", "4i", 0.3049, 0, 0.8701], ["Zn", "4i", 0.0356, 0, 0.907], ["Zn", "4i", 0.3728, 0, 0.3555], ["Si", "4i", 0.4323, 0, 0.1781]], "relaxed_in": "r²SCAN", "starting_structure": "a calculated one from the Alexandria database"}, "values": {"filled_shells": {"Ba 5p": {"electrons_per_atom": 6.0, "centre_eV": -13.94, "lower_mark_eV": -14.3, "upper_mark_eV": -13.7}, "Zn 3d": {"electrons_per_atom": 10.0, "centre_eV": -7.24, "lower_mark_eV": -7.5, "upper_mark_eV": -7.0}, "Si 3p": {"electrons_per_atom": 4.3, "centre_eV": -1.81, "lower_mark_eV": -5.0, "upper_mark_eV": -0.6}}, "states_at_the_fermi_level_per_eV_per_atom": 0.55, "mean_states_per_eV_per_atom_in_ranges_from_the_fermi_level": {"−1.5 to 0 eV": 0.66, "−0.3 to 0 eV": 0.69, "0 to 0.3 eV": 0.46, "0 to 1.5 eV": 0.64}, "shares_at_the_fermi_level_percent": {"Ba 5d": 57, "Si 3p": 15, "Zn 3d": 1, "the rest": 28}, "states_at_the_fermi_level_per_eV_per_atom_of_its_element": {"Ba 5d": 0.78, "Zn 3d": 0.008, "Si 3p": 0.41}}, "ground_state": {"method": "r²SCAN", "program": "our DFT code", "energy_above_hull_meV_per_atom": 49, "magnetic_order": "ferromagnetic", "kind_of_order_is_decided_in_this_method": false}, "notes_on_the_results": {"notes": ["Within 1.5 eV of the Fermi level the density of states, per eV and atom and averaged over about 0.1 eV, is highest (0.92) at −1.00 eV. It stays above half of that from −1.73 to −0.58 eV, which reaches beyond those 1.5 eV. Within 1.5 eV of the Fermi level it is lowest (0.44) at −0.50 eV.", "The remaining notes are on the crystal's structure and ground state.", "The magnetic order is undecided, since a rougher run with opposed spins, which are slight within the atomic spheres, ended near or below parallel spins and wasn't followed up. DFT often gives a metal weak moments that the real one lacks, so this one's may not be real."]}, "run_times": {"this_property": ["Our DFT code, r²SCAN single point with density of states, 2 runs (10 atoms, 9×9×9 k-mesh, 17×17×17 k-mesh for the density of states, spin-polarised): 6.7 min each on 16 vCPUs (AMD EPYC).", "Of these, the runs added for the analysis of the shells (methods run: r²SCAN) used 1.8 vCPU-hours.", "Of these, the runs added for the analysis of the Fermi level (methods run: r²SCAN) used 1.8 vCPU-hours.", "A calculation may also rest on runs that weren't added for it."]}}